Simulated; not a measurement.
{"material": "Cmcm YGe(010) on P6/mmm YSi₂(10-11)", "family": "joints between two conductors", "design": {"substrate": "YSi2 P6/mmm", "film": "YGe", "fit": 1}, "method": "One abrupt interface between two stoichiometric slabs in vacuum, at 0 K, with the film strained to the substrate. Indices are on the axes of each space group's standard setting. Each crystal was relaxed beforehand in r²SCAN+rVV10 in VASP. The learned potential PET-MAD ranked its faces and endings, and with D3 chose the arrangement, and but for magnetic metals and some other magnets set the film's thinning and inner displacements and each slab's far face, which DFT holds as they are. r²SCAN+rVV10 in our DFT code (PAW, 480 eV, dipole correction) relaxed up to 6 Å on each side of the interface, and the same atoms of each slab alone, for up to three pairs of endings. The values are those of the pair with the highest work of separation less the cost of its two cuts, which is the potential's less what the bare slabs gain in DFT.", "check_against_measurements": {"summary": "The works were compared with published values for 30 pairs. The 6 pairs of solid elements, whose values rest on estimated surface energies, were 0.27 J/m² off (root mean square), but the 24 of a metal on a carbide, nitride or boride, mostly measured as liquid drops and then raised by 28% (the median by which the solid metals' calculated surface energies exceed their liquids' measured surface tensions), were 1.3 J/m² too high on average, and their differences hardly beat predicting none (1.15 against 1.26 J/m²). The work functions of 41 faces, nearly all of elements, were 0.31 eV off, and 0.11 eV too low on average. Works between other compounds, and the distance, are unchecked. About a fifth of the library was added after this comparison: most of its magnets, ordered alloys and semimetals, every crystal of over 24 atoms, and those with Pr, Nd or a noble gas.", "properties": {"work of separation": {"bar": "missed, with an error in a change of 1.18 J/m², against a bar of 0.45 and 1.44 for predicting no change", "least_change_taken_as_resolved": "1.45 J/m²"}, "contact potential": {"bar": "missed, with an error in a change of 0.41 eV, against a bar of 0.30 and 0.82 for predicting no change", "least_change_taken_as_resolved": "0.45 eV"}}}, "warnings": ["Nothing tests how far the two crystals would react in time, or whether this interface could be grown. Other faces, endings or oxygen contents can give very different values."], "substrate": {"formula": "YSi2", "space_group": "P6/mmm", "lattice_lengths_A": [4.067, 4.067, 3.975], "face": "(10-11)", "cells_in_the_ending": 1, "outer_planes_before_relaxing": "Si, Y at 0.4 Å, Si at 0.9 Å, Si at 2.6 Å", "on_the_relaxed_bare_face": "each element's outermost atom lies at a depth of 0.0 Å for Si and 0.7 Å for Y", "bare_work_function_eV": 4.11}, "film": {"formula": "YGe", "space_group": "Cmcm", "lattice_lengths_A": [4.276, 10.685, 3.942], "face": "(010)", "cells_in_the_ending": 1, "outer_planes_before_relaxing": "Y, Ge at 0.6 Å, Ge at 2.4 Å, Y at 3.0 Å", "on_the_relaxed_bare_face": "each element's outermost atom lies at a depth of 0.0 Å for Y and 0.5 Å for Ge", "note": "The lattice lengths are the unstrained crystal's, and the bare levels the strained film's.", "bare_work_function_eV": 2.66}, "fit": "4 cells of YGe(010) on 3 of YSi₂(10-11), with [101] along [11-2-3], in 64.8 Å² and 93 atoms; the film is strained by −0.2% and −3.7% in the plane and +0.7% along its normal", "values": {"work_of_separation_J_per_m2": 1.73, "shortest_distance_across_A": 2.5, "contact_potential_eV": -1.45}, "standard_errors": {"work_of_separation_J_per_m2": 0.01, "contact_potential_eV": 0.89, "shortest_distance_across_A": 0.06}, "definitions": {"work_of_separation_J_per_m2": "The energy to part the interface into two relaxed slabs, with the film still strained.", "shortest_distance_across_A": "The shortest distance between an atom of the substrate and one of the film.", "contact_potential_eV": "The film's work function less the substrate's, on the bare faces that join.", "standard_errors": "Rough allowances for tied endings, a field in a slab, charge in r²SCAN's bands or a semimetal's gap on the k-mesh. They aren't statistical, and leave out the method's own error."}, "search": ["the learned potential PET-MAD, with D3's dispersion, relaxed 32 placings of 2 pairs of endings, and has a work of separation of 1.80 J/m² for this one", "YSi₂ ends, before relaxing and in one cell of its face, in Si, Y at 0.4 Å, Si at 0.9 Å, Si at 2.6 Å", "YGe ends, before relaxing and in one cell of its face, in Y, Ge at 0.6 Å, Ge at 2.4 Å, Y at 3.0 Å"], "other_endings": ["in the same DFT with YGe ending in Ge, Y at 0.6 Å, Y at 3.0 Å, which ranks 0.02 J/m² behind: contact potential +0.32 eV and work of separation 1.71 J/m², with a bare work function of 4.43 eV for YGe and Ge–Si nearest across (its joined cell's furthest atom, of Y, moved 0.51 Å)", "another pair of endings ties with the first, in this ranking or in the potential's alone, so its values could have come first"], "bonding": "shortest distance across 2.50 Å (Ge–Si, the film's atom first); contacts within 1.17 times their covalent radii and 0.7 Å of both atoms' shortest: Ge–Si 1.5 per nm² at 2.50 Å, Y–Si 13.9 per nm² at 2.84–3.40 Å, Y–Y 3.1 per nm² at 3.43–3.45 Å, Ge–Y 1.5 per nm² at 3.52 Å", "structure": {"cell_A": [[-2.033, 5.311, 0.0], [-10.167, -5.311, 0.0], [0.0, 0.0, 40.96]], "symbols": "Si Y Si Si Y Si Si Y Si Si Y Si Si Y Si Si Y Si Si Y Si Si Y Si Si Y Si Si Y Si Si Y Si Si Y Si Si Y Si Si Y Si Si Y Si Y Ge Ge Y Y Ge Ge Y Y Ge Ge Y Y Ge Ge Y Y Ge Ge Y Y Ge Ge Y Y Ge Ge Y Y Ge Ge Y Y Ge Ge Y Y Ge Ge Y Y Ge Ge Y Y Ge Ge Y", "substrate_atoms": 45, "positions_from_the_learned_potential_A": [[-4.07, -1.77, 6.71], [-4.07, 1.39, 7.42], [-2.03, -0.86, 7.53], [-6.1, 0.49, 9.49], [-4.06, -1.72, 9.9], [-4.06, 1.32, 10.34], [-4.07, 2.91, 12.07], [-6.1, 0.64, 12.51], [-4.07, -1.63, 12.95], [-4.05, -0.05, 14.69], [-4.05, 2.97, 15.14], [-6.11, 0.73, 15.54], [-5.89, 2.2, 17.4], [-8.16, 0.04, 17.7], [-3.79, 3.42, 19.01], [-2.03, 3.54, 6.71], [-10.17, -3.92, 7.42], [-10.16, -0.86, 7.53], [-2.03, 0.49, 9.49], [-2.03, 3.59, 9.9], [-10.16, -3.99, 10.34], [-10.17, -2.4, 12.07], [-2.03, 0.64, 12.51], [-2.03, 3.68, 12.95], [-2.05, 5.28, 14.68], [-10.2, -2.3, 15.14], [-2.04, 0.78, 15.63], [-2.14, 2.25, 17.68], [-4.06, -0.15, 17.63], [-10.15, -2.09, 18.19], [-8.13, -1.77, 6.71], [-8.14, 1.39, 7.42], [-6.1, -0.86, 7.53], [-10.17, 0.49, 9.49], [-8.13, -1.72, 9.9], [-8.13, 1.32, 10.34], [-6.1, -2.4, 12.07], [-10.17, 0.64, 12.51], [-8.13, -1.63, 12.95], [-8.15, -0.07, 14.71], [-6.09, -2.34, 15.11], [-10.18, 0.79, 15.53], [-8.14, -3.02, 17.38], [-10.17, -5.26, 17.59], [-6.0, -2.24, 18.11], [-5.77, -2.87, 34.25], [-6.79, -0.21, 33.76], [-5.01, -0.88, 31.94], [-7.55, -2.21, 31.32], [-5.01, -0.88, 28.96], [-6.02, 1.77, 28.36], [-5.77, -2.87, 26.56], [-6.79, -0.22, 25.96], [-4.28, 1.16, 23.58], [-6.78, -0.21, 22.9], [-5.01, -0.8, 21.1], [-7.64, -2.35, 20.43], [-0.69, -0.21, 34.25], [-1.7, 2.44, 33.76], [-10.09, -3.54, 31.94], [-2.47, 0.45, 31.32], [-10.09, -3.54, 28.96], [-11.11, -0.88, 28.36], [-0.69, -0.22, 26.56], [-1.7, 2.44, 25.96], [-9.28, -1.57, 23.58], [-1.65, 2.41, 23.09], [-10.09, -3.61, 21.28], [-2.43, 0.57, 20.53], [-9.33, -1.54, 34.25], [-8.31, -4.2, 33.76], [-8.57, 0.45, 31.94], [-11.11, -0.88, 31.32], [-8.57, 0.45, 28.96], [-7.55, -2.21, 28.36], [-9.33, -1.55, 26.56], [-8.31, -4.2, 25.96], [-5.78, -2.88, 23.53], [-8.29, -4.25, 22.99], [-8.53, 0.38, 21.11], [-11.12, -0.97, 20.67], [-4.25, 1.12, 34.25], [-3.23, -1.54, 33.76], [-3.49, 3.1, 31.94], [-6.02, 1.77, 31.32], [-3.48, 3.1, 28.96], [-2.46, 0.45, 28.36], [-4.24, 1.11, 26.56], [-3.23, -1.55, 25.96], [-0.69, -0.24, 23.63], [-3.31, -1.47, 23.0], [-3.5, 3.13, 21.45], [-6.05, 1.9, 20.35]], "relaxed_positions_A": [[-4.07, -1.77, 6.71], [-4.07, 1.39, 7.42], [-2.03, -0.86, 7.53], [-6.1, 0.49, 9.49], [-4.06, -1.72, 9.9], [-4.06, 1.32, 10.34], [-4.07, 2.91, 12.07], [-6.1, 0.64, 12.51], [-4.07, -1.63, 12.95], [-4.04, -0.06, 14.71], [-4.07, 2.98, 15.14], [-6.11, 0.74, 15.56], [-5.89, 2.2, 17.44], [-8.15, 0.03, 17.69], [-3.8, 3.37, 18.99], [-2.03, 3.54, 6.71], [-10.17, -3.92, 7.42], [-10.16, -0.86, 7.53], [-2.03, 0.49, 9.49], [-2.03, 3.59, 9.9], [-10.16, -3.99, 10.34], [-10.17, -2.4, 12.07], [-2.03, 0.64, 12.51], [-2.03, 3.68, 12.95], [-2.08, 5.26, 14.69], [-10.2, -2.3, 15.14], [-2.05, 0.8, 15.68], [-2.11, 2.22, 17.72], [-4.09, -0.16, 17.64], [-10.14, -2.1, 18.2], [-8.13, -1.77, 6.71], [-8.14, 1.39, 7.42], [-6.1, -0.86, 7.53], [-10.17, 0.49, 9.49], [-8.13, -1.72, 9.9], [-8.13, 1.32, 10.34], [-6.1, -2.4, 12.07], [-10.17, 0.64, 12.51], [-8.13, -1.63, 12.95], [-8.16, -0.07, 14.72], [-6.09, -2.33, 15.12], [-10.18, 0.78, 15.54], [-8.14, -3.07, 17.44], [-10.19, -5.27, 17.59], [-6.01, -2.26, 18.14], [-5.77, -2.87, 34.29], [-6.79, -0.22, 33.8], [-5.01, -0.89, 31.98], [-7.55, -2.21, 31.36], [-5.0, -0.89, 29.0], [-6.02, 1.77, 28.41], [-5.77, -2.88, 26.6], [-6.78, -0.22, 26.0], [-4.28, 1.14, 23.62], [-6.78, -0.2, 22.97], [-5.02, -0.8, 21.18], [-7.62, -2.35, 20.47], [-0.69, -0.22, 34.29], [-1.7, 2.44, 33.8], [-10.09, -3.54, 31.98], [-2.46, 0.44, 31.36], [-10.09, -3.54, 29.0], [-11.1, -0.89, 28.41], [-0.68, -0.22, 26.6], [-1.7, 2.43, 26.0], [-9.28, -1.58, 23.61], [-1.65, 2.4, 23.11], [-10.08, -3.64, 21.31], [-2.43, 0.54, 20.56], [-9.33, -1.55, 34.29], [-8.31, -4.2, 33.8], [-8.57, 0.44, 31.98], [-11.11, -0.89, 31.36], [-8.56, 0.44, 29.0], [-7.54, -2.21, 28.41], [-9.32, -1.55, 26.6], [-8.31, -4.21, 26.0], [-5.78, -2.88, 23.58], [-8.29, -4.26, 23.03], [-8.53, 0.37, 21.18], [-11.12, -1.0, 20.69], [-4.24, 1.11, 34.29], [-3.23, -1.55, 33.8], [-3.48, 3.1, 31.98], [-6.02, 1.77, 31.36], [-3.48, 3.1, 29.0], [-2.46, 0.44, 28.41], [-4.24, 1.1, 26.6], [-3.22, -1.55, 26.0], [-0.68, -0.25, 23.66], [-3.29, -1.49, 23.03], [-3.5, 3.12, 21.46], [-6.06, 1.91, 20.39]], "largest_force_eV_per_A": 0.01}, "run_times": ["structure search with the learned potential PET-MAD and D3 (93 atoms): 89 s on 16 vCPUs (Intel Xeon).", "r²SCAN+rVV10 relaxation of a slab in our DFT code, 2 runs (48 to 93 atoms): 88 to 857 s each on 16 vCPUs (AMD EPYC).", "r²SCAN+rVV10 single point of a slab in our DFT code, 2 runs (48 to 93 atoms): 182 to 629 s each on 16 vCPUs (AMD EPYC).", "r²SCAN+rVV10 relaxation of a slab in our DFT code, 3 runs (45 to 93 atoms): 42 to 139 s each on 16 vCPUs (AMD EPYC).", "r²SCAN+rVV10 single point of a slab in our DFT code, 3 runs (45 to 93 atoms): 54 to 254 s each on 16 vCPUs (AMD EPYC)."]}